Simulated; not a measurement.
{"formula": "Cs3PbHg2Cl9", "space_group": "P-3m1", "property": "relaxed structure and formation energy", "method": {"name": "r²SCAN+rVV10", "program": "dft"}, "notes": ["A learned potential took the relaxation's first steps, and DFT finished it. No distortion of lower symmetry was looked for, except any that an order of spins or orbitals brings, so the crystal may be unstable against one.", "The values with spin–orbit coupling rest on a further run, with no atom moved. All the others leave it out. In our tests on four compounds of Pb, formation energies lay 0.12 eV per atom below measured enthalpies on average without the coupling, and 0.03 below with it.", "The hull is built from a list of measured and predicted phases of these elements, in the same method. Most of those were relaxed by a learned potential and then loosely by DFT, which in a few left the potential's cell as it was.", "Without spin–orbit coupling, which lowers free atoms of Tl, Pb, Bi and Po, the cohesive energy is too high.", "A label such as Cs1 counts that element's sites, in the structure's order.", "The formation energy is relative to bcc Cs, fcc Pb, solid Hg and Cl₂ molecules.", "Our list of phases has no other structure of this formula, so none was compared."], "caution": "Some of these results are doubtful; see the notes after them.", "values": {"formation_energy_eV_per_atom": -1.608, "energy_above_hull_meV_per_atom": 7, "cohesive_energy_eV_per_atom": 2.86, "band_gap_eV": 0.74, "gap_is_direct": false, "least_direct_gap_eV": 1.65, "density_g_per_cm3": 4.7, "volume_Å3_per_atom": 31.23, "magnetic_order": "none", "formation_energy_with_spin_orbit_eV_per_atom": -1.584, "band_gap_with_spin_orbit_eV": 0.67, "least_direct_gap_with_spin_orbit_eV": 1.56, "dimensions_of_bonding": 3, "is_polar": false, "nearest_neighbours_Å": {"Hg–Cl": 2.64, "Pb–Cl": 2.79, "Cs–Cl": 3.77}, "neighbours": {"Cs1": "12 Cl (6 at 3.79 and 6 at 3.81 Å) [CsCl₁₂ cuboctahedron]", "Cs2": "12 Cl (3 at 3.77, 6 at 3.81 and 3 at 3.87 Å) [CsCl₁₂ cuboctahedron]", "Pb": "6 Cl at 2.79 Å [PbCl₆ octahedron]", "Hg": "6 Cl (3 at 2.64 and 3 at 2.65 Å) [HgCl₆ octahedron]", "Cl1": "2 Hg at 2.65 Å (180° apart) and 4 Cs (2 at 3.77 and 2 at 3.81 Å)", "Cl2": "1 Hg at 2.64 Å, 1 Pb at 2.79 Å (Hg–Cl–Pb 180°) and 4 Cs (1 at 3.79, 2 at 3.81 and 1 at 3.87 Å)"}, "lowest_mixture_of_other_formulas": [{"formula": "Cs3Hg2Cl7", "space_group": "I4/mmm", "share_of_atoms": 0.4, "formation_energy_eV_per_atom": -1.645, "structure_is_from": "Alexandria"}, {"formula": "CsHgCl3", "space_group": "P3_2", "share_of_atoms": 0.333, "formation_energy_eV_per_atom": -1.502, "structure_is_from": "the Materials Project"}, {"formula": "CsPb2Cl5", "space_group": "I4/mcm", "share_of_atoms": 0.267, "formation_energy_eV_per_atom": -1.71, "structure_is_from": "the Materials Project"}], "energy_above_that_mixture_meV_per_atom": 7}, "structure": {"cell": {"a": 7.611, "c": 9.339}, "sites": [["Cs", "1a", 0, 0, 0], ["Cs", "2d", "1/3", "2/3", 0.3282], ["Pb", "1b", 0, 0, 0.5], ["Hg", "2d", "1/3", "2/3", 0.8422], ["Cl", "3e", 0.5, 0, 0], ["Cl", "6i", 0.1718, 0.8282, 0.6749]], "relaxed_in": "r²SCAN+rVV10", "before_relaxation": {"source": "a calculated one from the Alexandria database", "space_group": "P-3m1", "cell": {"a": 7.77, "c": 9.534}, "sites": [["Cs", "1a", 0, 0, 0], ["Cs", "2d", "1/3", "2/3", 0.3264], ["Pb", "1b", 0, 0, 0.5], ["Hg", "2d", "1/3", "2/3", 0.8408], ["Cl", "3e", 0.5, 0, 0], ["Cl", "6i", 0.1712, 0.8288, 0.6741]]}}, "notes_on_the_results": {"notes": ["Through its 6 Cl, Pb shares corners with 6 Hg. Through its 6 Cl, Hg shares corners with 3 Pb and 3 Hg (Hg–Cl–Hg 180°). That count leaves out Cs.", "No moments survive from a start with parallel spins.", "The band gap is indirect, from H to A. The least direct gap lies at A.", "Spin–orbit coupling narrows the gap in r²SCAN+rVV10 little, if at all. In our tests on such compounds of Pb, Bi or Po, that gap was typically 20 to 30% narrower than HSE06's, which may itself be too wide."], "on_the_method": {"known_error": "On compounds with a large volume per atom in our tests, it missed measured formation enthalpies by 0.06 eV per atom and volumes by 1.7% on average. Its competing phases and elements may have used any of our builds. Put on one zero, their energies agreed within 0.13 meV per atom in nine of ten, but about one magnetic run in fifty ended in another state."}}, "run_times": {"relaxation_and_ground_state": ["The learned potential PET-MAD, first guess at the structure, which DFT may not use (15 atoms): 8 s on 4 vCPUs (Intel Xeon).", "r²SCAN+rVV10 single point, 3 runs (15 atoms): from 10 s (36 k-points) to 31 s (100 k-points) on 4 vCPUs, summing to 53 s.", "r²SCAN+rVV10 relaxation (15 atoms, 36 k-points, 5 steps): 8 s on 16 vCPUs (Intel Xeon).", "r²SCAN+rVV10 single point with band energies (15 atoms, 4×4×4 k-mesh, bands at 39 k-points): 8 s on 16 vCPUs (Intel Xeon).", "r²SCAN+rVV10 single point with band energies (15 atoms, 4×4×4 k-mesh, bands at 7 k-points): 31 s on 4 vCPUs (Intel Xeon).", "r²SCAN+rVV10+SOC single point with band energies (15 atoms, 36 k-points, bands at 9 k-points): 11 s on 16 vCPUs (Intel Xeon).", "Together these used 13 vCPU-minutes."]}}